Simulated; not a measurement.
{"formula": "ZrPtSn", "space_group": "F-43m", "property": "spin–orbit splittings at the band edges", "method": {"name": "r²SCAN with spin–orbit coupling", "program": "dft", "known_error": "In our tests on 11 semiconductors with no atom heavier than tellurium, r²SCAN's split-off energies were typically 5% under the measured ones (in Carrier and Wei, arXiv:cond-mat/0403409), while its gaps are usually too narrow, and its spin splittings have had only one test against measurement (Sakano et al., arXiv:1205.3005)."}, "notes": ["The bands, and so the gap, were made self-consistent with spin–orbit coupling, with no atom moved.", "Coordinates of k are in the reciprocal axes of the conventional cell.", "The remaining notes are on the crystal's structure and ground state.", "In an intermetallic compound, boride, carbide or silicide of a transition metal, the gap in r²SCAN can be too wide as well as too narrow.", "With spin–orbit coupling a gap in r²SCAN is usually too narrow, so it needn't be nearer the real one than the gap without."], "structure": {"cell": {"a": 6.378}, "sites": [["Zr", "4a", 0, 0, 0], ["Pt", "4c", 0.25, 0.25, 0.25], ["Sn", "4b", 0.5, 0.5, 0.5]], "relaxed_in": "r²SCAN", "starting_structure": "a calculated one from the Materials Project"}, "values": {"r²SCAN_gap_without_the_coupling_eV": 1.12, "r²SCAN_gap_with_the_coupling_eV": 0.98, "valence_top_at": "Γ", "conduction_bottom_at": "near k = (1, 0.03, 0.01)", "valence_split_off_energy_eV": 0.59, "valence_spin_splitting_meV": 0, "conduction_spin_splitting_meV": 21, "conduction_spin_splitting_coefficient_α_eV_Å": 0.34}, "ground_state": {"method": "r²SCAN", "program": "dft", "energy_above_hull_meV_per_atom": 0, "magnetic_order": "none"}, "notes_on_the_results": {"notes": ["Without the coupling, the valence edge at Γ is a threefold level. With it, the edge there is fourfold, counting spins, and a twofold level lies 591 meV lower, which is the split-off energy.", "Without the coupling, the conduction edge isn't a threefold level that lies clear of the other bands, so it gets no split-off energy.", "Spins at the valence edge: the band's two branches lie within 1 meV of each other. At Γ the level is fourfold, or nearly, so no one linear coefficient describes it.", "Spins at the conduction edge: the band's two branches lie 21 meV apart. The edge lies 0.031 Å⁻¹ from X, where time reversal makes them meet, and 5.4 meV lower than the band there. Near X they part by 2αk, with a linear coefficient α of 0.34 eV Å across [1 0 0] and next to nothing along it. The spins turn the opposite way to k as k goes round the point, in Dresselhaus's pattern. Their component along any one axis makes up at most 50% of their squared length, with each direction of k weighted by its splitting squared. The points that are equivalent to it, or nearly, have other axes, and over them all the share is 33%. Rashba's pattern makes up 0% of the spins' squared length, with the same weights."]}, "run_times": {"this_property": ["r²SCAN+SOC single point with band energies (3 atoms, 5×5×5 k-mesh, with a search for the band edges over many further k-points): 11 s on 4 vCPUs (AMD EPYC)."]}}